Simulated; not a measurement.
{"formula": "Ba6SrZr(BO3)6", "space_group": "R-3", "property": "elastic stiffness", "method": {"name": "r²SCAN, from the stresses under strains of about 1% with the atoms relaxed, at 0 K", "program": "dft", "known_error": "In our tests of r²SCAN on semiconductors and insulators without moments, the bulk modulus was typically 6% from the measured one (167 crystals), and the shear modulus 4%, mostly too high (57)."}, "notes": ["The constants are the independent ones, in Voigt's notation, with x along a and y in the plane of a and b.", "The first three moduli are a polycrystal's, as Hill's means of Reuss's and Voigt's bounds, and they give the sound speeds and the Debye temperature. The hydrostatic bulk modulus is a single crystal's, in the limit of zero pressure. The minimum conductivity is Cahill's estimate of what vibrations alone would carry in the same solid fully disordered, at high temperature, and isn't the crystal's.", "An elastically stable crystal can still have unstable vibrations.", "The remaining notes are on the crystal's structure and ground state.", "The gap in r²SCAN is typically 20 to 30% too narrow, by our tests."], "values": {"bulk_modulus_GPa": 69.7, "shear_modulus_GPa": 34.6, "young_modulus_GPa": 89.0, "poisson_ratio": 0.29, "elastically_stable": true, "elastic_constants_GPa": {"C11": 104, "C12": 37.7, "C13": 53.1, "C33": 146, "C44": 36.3, "C14": -2.1, "C15": 5.4}, "density_g_per_cm3": 4.81, "hydrostatic_bulk_modulus_GPa": 68.1, "bulk_modulus_bounds_GPa": [68.1, 71.3], "shear_modulus_bounds_GPa": [34.0, 35.2], "universal_anisotropy_index": 0.22, "bulk_over_shear_modulus": 2.02, "young_moduli_along_x_y_z_GPa": [79.4, 79.4, 106], "linear_compressibilities_along_x_y_z_per_TPa": [6.17, 6.17, 2.36], "longitudinal_sound_speed_km_per_s": 4.91, "transverse_sound_speed_km_per_s": 2.68, "mean_sound_speed_km_per_s": 2.99, "debye_temperature_K": 364, "minimum_lattice_thermal_conductivity_W_per_m_K": 0.96}, "structure": {"cell": {"a": 12.982, "c": 9.627}, "sites": [["Ba", "18f", 0.0371, 0.4678, 0.3092], ["Sr", "3a", 0, 0, 0], ["Zr", "3b", 0, 0, 0.5], ["B", "18f", 0.0596, 0.1925, 0.2433], ["O", "18f", 0.0092, 0.2575, 0.1995], ["O", "18f", 0.0377, 0.8692, 0.1605], ["O", "18f", 0.0423, 0.1517, 0.3822]], "relaxed_in": "r²SCAN", "starting_structure": "a calculated one from the Materials Cloud three-dimensional crystals database, as copied in the data set Massive Atomic Diversity"}, "ground_state": {"method": "r²SCAN", "program": "dft", "energy_above_hull_meV_per_atom": 0, "magnetic_order": "none"}, "run_times": {"this_property": ["r²SCAN relaxation in a fixed cell for the elastic constants, 5 runs (32 atoms, 54 k-points): from 19 s (3 steps) to 54 s (5 steps) on 16 vCPUs (AMD EPYC), summing to 2.9 min."]}}